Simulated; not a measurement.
{"film": "silicon-rich hydrogenated amorphous silicon nitride (SiN:H) with 13% H", "guest": "Rb", "method": "Plane-wave PAW DFT in our DFT code, at Γ, in fixed periodic cells with one added atom of the guest. Many starts were proposed by a learned potential, and r²SCAN found every structure here, with a cutoff of 330 eV, coarse grids and a held total spin. Energies are single points at those structures, with a free spin and the program's search for lower electronic states, in r²SCAN, r²SCAN+rVV10 and PBEsol at 570 eV, and in HSE06 and DD-PBE0 at 510 eV. (The cutoffs are smooth, and the program's warnings quote their upper ends, 10% higher.) Another method may prefer another site, spin or path than r²SCAN's. DD-PBE0 is PBE0 with 1/ε∞ of exact exchange, here 0.25. A full shell with a wide gap was tested for a magnetic state only in r²SCAN. There is no spin–orbit coupling, and no thermal or zero-point term. A cell's highest filled and lowest empty Kohn–Sham levels are given where they lie at the guest, shifted for its images, which can put them outside the gap.", "cells": "The film is modelled by 5 periodic cells, with no surface, which were chosen from 12 for a low energy and a wide gap. Each was built from chosen groups, with no dangling bond, by Wooten, Winer and Weaire's bond switching on our own rough springs, at a chosen 2.6 g/cm³, so its chemistry is assumed, and a deposited film has more defects. The learned potential PET-MAD-S 1.6 then relaxed each, with or without a brief anneal, and kept whichever of 50 or more local disturbances lowered it, and r²SCAN+rVV10 relaxed it to zero stress. This record uses 2 of them.", "check_against_measurements": "We found no measured energy of solution or charge level to check these against. Ten ions' bonds in silica, two silicate glasses and As₂Se₃ were a mean of 3.7% from those in X-ray absorption, and mostly too long, which missed our mark of 3%. The measured ions have compensating charges nearby, which these lack, and six are in a glass of another composition.", "known_errors": "Cells scatter by a median 0.14 eV, and in 10 trials another seed's first search moved the stablest energy by a mean of 0.15 eV (each about 6% of a typical one), and at worst by 0.65 eV. In cells four times as large, 9 energies at charge +1 moved by a mean of 0.02 eV (about 1%), 16 at +2 by 0.10 eV (2%), and 10 at higher charges by 0.25 eV (5%), and at worst by 0.53 eV. About a tenth of charged sites have a potential that is centred away from the guest, and can be further off. VASP's r²SCAN, at the same structures, differed from 21 energies of solution by a mean of 0.04 eV (1.5%). A search twice as hard found a site over 0.1 eV lower for 16 of 81 charges, and ended that much higher for 3. Real films have rarer and deeper sites, and other defects, than a few small cells do, and their density may differ.", "film_alone": {"atoms_in_a_cell": {"Si": 52, "N": 56, "H": 16}, "density_g_per_cm3": 2.63, "r²SCAN_permittivity_at_Γ_as_a_median_of_three_cells": {"static": 7.06, "optical": 4.07}, "gap_at_Γ_eV": {"r²SCAN": 2.62, "r²SCAN+rVV10": 2.59, "PBEsol": 2.21, "HSE06": 3.29, "DD-PBE0": 4.03}, "flaws_summed_over_these_cells": {"Si with 3 bonds": 2}}, "definitions": "An energy of solution is that of moving one atom from its own crystal (bcc Rb, relaxed in each semilocal method on a dense mesh), or from the vacuum, to the lowest site found in a cell. Any electrons go to or from the middle of that method's gap. A real contact sets another Fermi level, and each eV higher adds the charge × 1 eV, so a negative energy needn't mean that the metal dissolves. A charge is the whole cell's, and needn't be the guest's oxidation state. Its images are corrected by Kumagai and Oba's scheme. Charges from 0 to +1 were tried. A learned potential relaxed over 100 starts in a cell, in its voids and its bonds, and at each charge r²SCAN relaxed the lowest few and some others. The guest replaces no atom, so a slow reaction with the film could end lower. A charge has values only if r²SCAN leaves no loose electron, hole or spin in the film in at least half of the cells, though the film's own bonds may take up or give a pair of electrons. A level under 0 or over the gap lies in a band. Two of the film's atoms count as bonded up to 0.33 Å over their covalent radii's sum, unless both are Si, Ge, B or P and they share two or more N, O or C neighbours. A bond is listed as broken or made only if their distance also changes by over 0.5 Å, and a metal's contacts with metals, Si or Ge aren't listed.", "stablest_charge_at_mid-gap": {"r²SCAN": "+1", "r²SCAN+rVV10": "+1", "PBEsol": "+1", "HSE06": "+1", "DD-PBE0": "+1"}, "its_mean_energy_of_solution_eV": {"from_its_crystal": {"r²SCAN": -1.32, "r²SCAN+rVV10": -1.6, "PBEsol": -1.25}, "from_the_free_atom": {"r²SCAN": -2.06, "r²SCAN+rVV10": -2.42, "PBEsol": -2.08, "HSE06": -1.87, "DD-PBE0": -1.88}}, "references'_moments_μB": {"the_free_atom": 1.0}, "methods_agree_on": {"the_sign_from_its_crystal": true, "the_sign_from_the_free_atom": true}, "by_charge": {"+1": {"mean_from_its_crystal_eV": {"r²SCAN": -1.32, "r²SCAN+rVV10": -1.6, "PBEsol": -1.25}, "mean_from_the_free_atom_eV": {"r²SCAN": -2.06, "r²SCAN+rVV10": -2.42, "PBEsol": -2.08, "HSE06": -1.87, "DD-PBE0": -1.88}, "r²SCAN_lowest_sites": {"cell 1": {"from_its_crystal_eV": -1.45, "charge_correction_in_that_eV": 0.31, "film's_bonds_changed": "none", "neighbours_Å": "H 2.76, H 2.76, H 2.78, N 3.17, N 3.22, N 3.33, N 3.34", "cell's_moment_μB": 0, "atoms_within_3.6_Å_of_the_guest_xyz": "H -1.72 0.64 2.06; H -1.77 -1.77 1.17; H -0.93 1.50 -2.15; N 2.03 2.43 0.01; N 0.74 -3.11 -0.33; H 1.67 1.49 -2.41; N 0.61 0.45 3.24; N 0.48 -2.22 2.44; N -1.81 -2.63 -1.22; Si 1.51 -2.95 1.23; N 3.01 0.62 1.78; H -0.87 0.12 -3.47"}, "cell 2": {"from_its_crystal_eV": -1.18, "charge_correction_in_that_eV": 0.28, "film's_bonds_changed": "none", "neighbours_Å": "H 2.53, H 2.71, H 2.72, H 2.81, H 2.85, N 2.91, H 3.10, Si 3.72", "cell's_moment_μB": 0, "atoms_within_3.6_Å_of_the_guest_xyz": "H 2.43 -0.12 -0.72; H -0.76 0.91 2.44; H 1.24 -1.94 1.45; H -1.18 -1.99 1.59; H -0.87 2.25 -1.53; N -1.74 -1.62 -1.67; N 0.17 0.88 2.85; H 1.97 2.32 0.58; N 0.03 2.73 -1.47; N 1.13 2.72 1.00; N 0.31 -0.80 -3.40"}}}}, "charges_with_no_value": {"0": "In r²SCAN an electron lies in the film, away from the guest, in most or all of the cells."}, "run_times": ["the guest's starting places, by geometry alone, 2 runs: 13 s each on 4 vCPUs (AMD EPYC 9755).", "relaxations with a learned potential, and not DFT, 8 runs (125 atoms): 6 to 37 s each on one shared H100.", "relaxations at each charge, in r²SCAN at the searches' cutoff, in our DFT code, 2 runs (125 atoms): 33 to 41 s each on one H100.", "single points in r²SCAN, then r²SCAN+rVV10, then PBEsol, with the search for lower states, in our DFT code, 4 runs (124 to 125 atoms): 68 to 104 s each on 8 vCPUs (AMD EPYC, AMD EPYC 9755, Intel Xeon).", "single points in HSE06, then DD-PBE0, with the search for lower states, in our DFT code, 2 runs (124 atoms): 13 to 14 s each on one H200.", "single points in HSE06, then DD-PBE0, with the search for lower states, in our DFT code, 2 runs (125 atoms): 15 to 21 s each on one H100.", "relaxations of the film with the guest taken out, in r²SCAN at the searches' cutoff, in our DFT code, 2 runs (124 atoms): 56 to 84 s each on 4 vCPUs (AMD EPYC 9755).", "the free atom in r²SCAN, in our DFT code (1 atoms): 24 s on 8 vCPUs (AMD EPYC).", "the free atom in r²SCAN+rVV10, in our DFT code (1 atoms): 31 s on 8 vCPUs (AMD EPYC).", "the free atom in PBEsol, in our DFT code (1 atoms): 10 s on 8 vCPUs (AMD EPYC).", "the free atom in HSE06, in our DFT code (1 atoms): 27 s on 8 vCPUs (AMD EPYC).", "the free atom in DD-PBE0, in our DFT code (1 atoms): 110 s on 8 vCPUs (Intel Xeon).", "the guest's own crystal, relaxed in r²SCAN, in our DFT code (1 atoms): 12 s on 8 vCPUs (AMD EPYC).", "the guest's own crystal, relaxed in r²SCAN+rVV10, in our DFT code (1 atoms): 15 s on 8 vCPUs (AMD EPYC).", "the guest's own crystal, relaxed in PBEsol, in our DFT code (1 atoms): 9 s on 8 vCPUs (AMD EPYC)."]}